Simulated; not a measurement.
{"formula": "KSe2Br4", "space_group": "P1", "property": "relaxed structure and formation energy", "method": {"name": "r²SCAN+rVV10", "program": "dft"}, "notes": ["The hull is built from a list of measured and predicted phases of these elements, in the same method. Most of those were relaxed by a learned potential and then loosely by DFT, which in a few left the potential's cell as it was.", "A label such as K1 counts that element's sites, in the structure's order.", "The formation energy is relative to bcc K, trigonal Se and solid Br₂.", "The gap of a halide in r²SCAN+rVV10 is typically 25 to 35% too narrow, by our tests."], "caution": "Some of these results are doubtful; see the notes after them.", "structure": {"cell": {"a": 7.321, "b": 7.959, "c": 9.195, "alpha": 79.17, "beta": 91.78, "gamma": 64.48}, "sites": [["K", "1a", 0, 0, 0], ["K", "1a", 0.2171, 0.4348, 0.6618], ["Se", "1a", 0.2305, 0.1799, 0.3911], ["Se", "1a", 0.2695, 0.4154, 0.2395], ["Se", "1a", 0.5671, -0.0498, 0.8613], ["Se", "1a", 0.5726, 0.6474, 0.807], ["Br", "1a", 0.0684, 0.7045, 0.3294], ["Br", "1a", 0.1842, 0.8404, 0.7052], ["Br", "1a", 0.4909, 0.73, 0.0905], ["Br", "1a", 0.516, 0.2449, 0.9957], ["Br", "1a", 0.6479, 0.0846, 0.6206], ["Br", "1a", 0.6569, 0.6213, 0.558], ["Br", "1a", 0.9469, 0.4433, 0.9218], ["Br", "1a", 0.9005, 0.2107, 0.3068]], "relaxed_in": "r²SCAN+rVV10", "before_relaxation": {"source": "a calculated one from the Alexandria database", "space_group": "P1", "cell": {"a": 7.608, "b": 8.839, "c": 9.688, "alpha": 77.77, "beta": 88.09, "gamma": 65.13}, "sites": [["K", "1a", 0, 0, 0], ["K", "1a", 0.2406, 0.5601, 0.6663], ["Se", "1a", 0.288, 0.2366, 0.3377], ["Se", "1a", 0.3224, 0.4611, 0.2032], ["Se", "1a", 0.5639, 0.0902, 0.8318], ["Se", "1a", 0.595, 0.8011, 0.8021], ["Br", "1a", 0.1348, 0.7111, 0.3186], ["Br", "1a", 0.2305, 0.9316, 0.698], ["Br", "1a", 0.4757, 0.8922, 0.0581], ["Br", "1a", 0.5575, 0.3522, 0.9588], ["Br", "1a", 0.6444, 0.2125, 0.5982], ["Br", "1a", 0.7166, 0.7609, 0.5689], ["Br", "1a", 0.9419, 0.6405, 0.9242], ["Br", "1a", 0.9879, 0.2399, 0.2564]]}}, "values": {"formation_energy_eV_per_atom": -0.611, "energy_above_hull_meV_per_atom": 70, "cohesive_energy_eV_per_atom": 2.36, "band_gap_eV": 1.86, "gap_is_direct": false, "least_direct_gap_eV": 1.91, "density_g_per_cm3": 3.64, "volume_Å3_per_atom": 33.65, "magnetic_order": "none", "dimensions_of_bonding": 3, "is_polar": true, "nearest_neighbours_Å": {"Se–Se": 2.25, "Se–Br": 2.41, "K–Br": 3.14}, "neighbours": {"K1": "6 Br at 3.22 to 3.49 Å and 1 Se at 3.58 Å [1 more Br at 4.04 Å]", "K2": "6 Br at 3.14 to 3.73 Å and 2 Se at 3.47 and 3.65 Å [2 more Se at 3.94 to 3.98 Å]", "Se1": "1 Se at 2.25 Å, 1 Br at 2.41 Å (Se–Se–Br 106°) and 1 K at 3.47 Å", "Se2": "1 Se at 2.25 Å and 2 Br at 2.45 and 3.07 Å", "Se3": "3 Br (1 at 2.48, 1 at 2.71 and 1 at 2.74 Å), 1 Se at 2.54 Å and 2 K at 3.58 and 3.65 Å", "Se4": "4 Br at 2.41 to 2.83 Å and 1 Se at 2.54 Å", "Br1, Br2 and Br7": "1 Se at 2.45 to 2.62 Å and 2 K at 3.14 to 3.34 Å", "Br3": "2 Se at 2.71 and 2.83 Å (54° apart) and 1 K at 3.27 Å", "Br4": "2 Se at 2.74 and 3.07 Å and 2 K at 3.22 and 3.39 Å", "Br5 and Br8": "1 Se at 2.41 to 2.48 Å and 1 K at 3.28 to 3.49 Å", "Br6": "1 Se at 2.41 Å and 1 K at 3.73 Å"}, "lowest_mixture_of_other_formulas": [{"formula": "K2SeBr6", "space_group": "P2_1/c", "share_of_atoms": 0.643, "formation_energy_eV_per_atom": -1.016, "structure_is_by_analogy": true}, {"formula": "SeBr4", "space_group": "C2/c", "share_of_atoms": 0.179, "formation_energy_eV_per_atom": -0.154, "structure_is_by_analogy": true}, {"formula": "Se", "share_of_atoms": 0.179}], "energy_above_that_mixture_meV_per_atom": 70}, "notes_on_the_results": {"notes": ["DFT reaches this structure both by itself and after a learned potential has taken the relaxation's first steps. No distortion of lower symmetry was looked for, except any that an order of spins or orbitals brings, so the crystal may be unstable against one.", "The crystal's relaxation moved far from the starting structure.", "Through its 1 to 4 Br, each Se shares corners with 0 to 2 Se (Se–Br–Se 54 to 135°). That count leaves out K.", "No moments survive from a start with parallel spins.", "The band gap is indirect, from the zone-boundary point k = (0.5, 0, −0.5) to a point near k = (0.3, 0.58, 0.46). The least direct gap lies at a point near k = (0.39, 0.59, 0.46). Here k is in the reciprocal axes of the conventional cell."], "on_the_method": {"known_error": "On compounds with a large volume per atom in our tests, it missed measured formation enthalpies by 0.06 eV per atom and volumes by 1.7% on average. Its competing phases and elements may have used any of our builds. Put on one zero, their energies agreed within 0.13 meV per atom in nine of ten, but about one magnetic run in fifty ended in another state."}}, "run_times": {"relaxation_and_ground_state": ["The learned potential PET-MAD, first guess at the structure, which DFT may not use (14 atoms): 11 s on 4 vCPUs (Intel Xeon).", "r²SCAN+rVV10 single point, 3 runs (14 atoms): from 5 s (18 k-points, spin-polarised) to 21 s (100 k-points) on 16 vCPUs, summing to 40 s.", "r²SCAN+rVV10 relaxation, 4 runs (14 atoms): from 6 s (24 k-points, 2 steps) to 58 s (18 k-points, 19 steps) on 16 vCPUs, summing to 1.8 min.", "r²SCAN+rVV10 single point with band energies, 3 runs (14 atoms, 24 k-points): from 12 s (bands at 15 k-points) to 68 s (bands at 108 k-points) on 16 vCPUs (Intel Xeon), summing to 1.9 min.", "Together these used 70 vCPU-minutes."]}}